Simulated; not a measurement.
{"formula": "C8H14CaCl2N6O4", "space_group": "P-1", "property": "band gap", "method": {"name": "HSE06, without phonons or spin–orbit coupling, but for the values that name the coupling", "program": "dft", "known_error": "In our tests on crystals of molecules or rare-gas atoms, HSE06's gap was 2 to 4.6 eV narrower than our G₀W₀'s and 3.8 narrower than one measured band gap, though 0.3 above one edge of absorption."}, "notes": ["HSE06's band edges were sought on its k-mesh, at points where the ground state's bands lie at or near their edges, and where its own levels pointed to a narrower gap. So a place that symmetry doesn't fix is usually taken from those bands, and is only rough.", "Coordinates of k are in the reciprocal axes of the conventional cell."], "structure": {"cell": {"a": 9.283, "b": 9.521, "c": 9.548, "alpha": 85.53, "beta": 90.58, "gamma": 62.7}, "sites": [["Ca", "2i", 0.0144, 0.1867, 0.3856], ["C", "2i", 0.2918, 0.8886, 0.4958], ["C", "2i", 0.3317, 0.5048, 0.7703], ["C", "2i", 0.3735, 0.3061, 0.9556], ["C", "2i", 0.4031, 0.2072, 0.6003], ["C", "2i", 0.4151, 0.6342, 0.1158], ["C", "2i", 0.4338, 0.3049, 0.5083], ["C", "2i", 0.4646, 0.9431, 0.3545], ["C", "2i", 0.4684, 0.7279, 0.0286], ["O", "2i", 0.0119, 0.7019, 0.4003], ["O", "2i", -0.0113, 0.1135, 0.1595], ["O", "2i", 0.1534, 0.9329, 0.5444], ["O", "2i", 0.2374, 0.6039, 0.6749], ["N", "2i", 0.2737, 0.4237, 0.8589], ["N", "2i", 0.263, 0.6556, 0.1007], ["N", "2i", 0.3159, 0.9875, 0.4026], ["N", "2i", 0.4152, 0.7415, 0.5374], ["N", "2i", 0.4865, 0.4766, 0.7846], ["N", "2i", 0.4844, 0.0469, 0.2653], ["H", "2i", 0.0349, 0.2307, 0.6879], ["H", "2i", 0.0501, 0.9656, 0.8501], ["H", "2i", 0.0506, 0.5943, 0.3727], ["H", "2i", 0.0619, 0.1024, 0.0834], ["H", "2i", 0.1541, 0.4518, 0.8453], ["H", "2i", 0.1864, 0.731, 0.0221], ["H", "2i", 0.229, 0.5823, 0.1573], ["H", "2i", 0.2825, 0.2406, 0.6355], ["H", "2i", 0.318, 0.2443, 1.0151], ["H", "2i", 0.3427, 0.4216, 0.4669], ["H", "2i", 0.3879, 0.6693, 0.6054], ["H", "2i", 0.3891, 0.1564, 0.2434], ["H", "2i", 0.3847, 0.8225, 0.9541], ["H", "2i", 0.4072, 0.9846, 0.7787], ["Cl", "2i", 0.1234, 0.3911, 0.2471], ["Cl", "2i", 0.16, 0.1107, 0.881]], "relaxed_in": "r²SCAN+rVV10", "starting_structure": "a measured one from the Crystallography Open Database"}, "values": {"band_gap_eV": 4.87, "gap_type": "indirect", "valence_top_at": "zone-boundary point k = (0, 0.5, 0.5)", "conduction_bottom_at": "zone-boundary point k = (0, 0, 0.5)", "least_direct_gap_eV": 4.91, "least_direct_gap_at": "near k = (−0.08, 0.18, 0.44)", "band_gap_with_spin_orbit_eV": 4.87}, "ground_state": {"method": "r²SCAN+rVV10", "program": "dft", "energy_above_hull_meV_per_atom": 106, "band_gap_eV": 3.99, "magnetic_order": "none"}, "notes_on_the_results": {"notes": ["Spin–orbit coupling doesn't change the gap in r²SCAN on this structure, and so is taken not to change HSE06's.", "The remaining notes are on the crystal's structure and ground state.", "Its volume ends 5% smaller than in the measured structure from which it began. The calculation leaves out thermal and zero-point expansion."]}, "run_times": {"this_property": ["HSE06 single point with band energies (70 atoms, 8 k-points, bands at 5 k-points): 55 s on 32 vCPUs (Intel Xeon).", "r²SCAN single point, 2 runs (70 atoms): 22 s (18 k-points) and 35 s (60 k-points) on 16 vCPUs (Intel Xeon).", "r²SCAN single point with band energies, 3 runs (70 atoms, 18 k-points): from 21 s (bands at 15 k-points) to 56 s (bands at 77 k-points) on 16 vCPUs (Intel Xeon), summing to 2.1 min.", "r²SCAN+SOC single point with band energies (70 atoms, 18 k-points, with a search for the band edges over many further k-points): 59 s on 16 vCPUs (Intel Xeon).", "Together these used 94 vCPU-minutes.", "Of these, the runs added for a study of the band edges with spin–orbit coupling (methods run: r²SCAN, r²SCAN+SOC) used 65 vCPU-minutes.", "A calculation may also rest on runs that weren't added for it."]}}